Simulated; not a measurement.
{"material": "amorphous SiO₂/largely crystalline HfO₂ with an oxide layer of 50% Ca and 50% V", "family": "dipole layers between amorphous silica and largely crystalline hafnia", "design": {"dopant": "V", "codopant": "Ca", "share": 50}, "added_cations_1e14_per_cm2": {"Ca": 3.63, "V": 3.63}, "method": "Learned potentials made this structure. NEP89 quenched the two films, and PET-MAD relaxed them, and then, with every mass set to 25 u, melted the middle of the stack at 5000 K, held it at 3200 K for 4.5 ps, cooled it to 1400 K in 9 ps and then to 100 K, and relaxed it. r²SCAN at 500 eV (PAW, Γ point, dipole correction) then relaxed it for up to 12 steps, towards 0.12 eV/Å. Atoms tagged 0 stayed where the potentials put them, and those tagged 2 moved as one body. The undoped stacks' and crystalline oxides' values were calculated beforehand in the DFT code, with the same PAW files. A threshold shift is the vacuum step of a blank, which is the same stack with a layer of HfO₂, less this stack's.", "check_against_measurements": "This method missed its check: for six elements, differences between mean shifts were 0.32 V off, where 0.25 was allowed and predicting no change gives 0.44. That supports a large change's direction, and not its size. The other quantities are unchecked. No measured shift was compared for Ca. No measured shift was compared for V.", "limits": "There is no silicon channel, gate metal or fixed charge, and the layer was put at the interface by hand. The potentials have no explicit long-range electrostatics. PET-MAD's energies favour large dipoles more than r²SCAN's do, so it probably exaggerates differences between layers. The slab's free faces can set its gap. The melt's height is fixed by an assumed volume for each oxide, which the added thickness mostly repeats.", "note": "This is one small glass. Its step scatters from glass to glass by 0.6 to 1.2 V, depending on the layer, so only the mean of many is a prediction. A state's shares are as the DFT code divides it among the atoms, and another division would give other shares.", "zero_of_the_shifts": "The blank only adds HfO₂ to HfO₂, which should shift nothing, yet its vacuum step lies 0.26 ± 0.05 V from that of the stack with no layer, for an unknown cause. So the zero of these shifts is unsure by about that much, and those from the blank were mostly more negative than the measured ones.", "threshold_shift_of_all_cells_V": {"mean": -0.454, "standard_error": 0.074, "cells": 126, "mean_from_the_stack_with_no_layer": -0.197}, "r2SCAN": {"vacuum_step_hafnia_less_silica_eV": -0.666, "slab_gap_eV": 2.764, "highest_filled_state_shares": {"Si": 0.0, "O": 0.95, "Hf": 0.05, "V": 0.0, "Ca": 0.0}, "lowest_empty_state_shares": {"Si": 0.01, "O": 0.24, "Hf": 0.02, "V": 0.73, "Ca": 0.0}, "threshold_shift_V": -1.175, "largest_force_left_eV_per_angstrom": 0.633, "dopants": {"Ca": {"effective_coordination_number": 5.53, "oxygen_bond_angstrom": 2.374, "share_of_its_oxygens_on_Si": 0.35, "share_of_its_oxygens_on_Hf": 0.43}, "V": {"effective_coordination_number": 4.03, "oxygen_bond_angstrom": 1.729, "share_of_its_oxygens_on_Si": 0.19, "share_of_its_oxygens_on_Hf": 0.44}}, "Si_O_Si_bridges": 45, "oxygens_on_one_Si": 6, "O_O_bonds": 0}, "structure_from_the_learned_potentials": {"cell_angstrom": [10.5, 10.5, 29.0], "elements": "Si O O O O Si Si O O O Si O Si O O Si Si O Si Si O O O O O O O Si O O Si O O O O O O O Si O Si Si O O Si O Si O O O O Si O O O O Si O O O Si O O Si O O Si O O Si Si Si O O O O Hf O O Hf Hf O O O O O Hf O O O O O Hf O O O Hf O O O O O O Hf O O Hf Hf Hf O O O O O Hf O O Hf Hf Hf O O Hf O O Hf O O O O Hf Hf O O Hf O Hf O Hf Hf O Hf Hf O O O O O O O V O O Ca V O O O V V Ca Ca O Ca O O", "tags": "1111101001001000110101010100110100111100100110101001001000011110010110111121112112111211121211222122111121221212211111122222212121221122221222221111111111111111111111", "positions_angstrom": [[6.448, 3.129, 14.009], [6.637, 8.03, 12.142], [3.937, 8.187, 11.759], [0.785, 9.792, 16.345], [1.234, 6.805, 15.553], [1.683, 9.349, 5.745], [9.229, 6.78, 9.39], [3.358, 4.165, 8.341], [4.925, 0.256, 5.503], [8.358, 7.792, 10.281], [9.61, 0.079, 5.93], [5.833, 0.377, 7.97], [2.306, 3.148, 10.957], [0.012, 7.313, 8.622], [5.95, 8.423, 5.174], [5.747, 9.278, 8.24], [8.228, 2.068, 9.868], [10.004, 5.8, 10.412], [7.364, 8.308, 6.018], [6.499, 0.994, 11.958], [2.105, 6.207, 7.589], [7.865, 3.64, 13.385], [8.967, 1.576, 5.752], [9.925, 1.534, 14.088], [4.511, 8.769, 7.294], [5.587, 8.846, 9.774], [7.072, 8.589, 7.601], [4.584, 9.181, 5.7], [9.374, 0.999, 10.176], [1.02, 2.113, 11.234], [1.116, 0.447, 8.05], [5.326, 4.346, 14.036], [8.209, 4.13, 6.442], [3.106, 8.949, 5.022], [7.677, 5.65, 11.803], [3.96, 5.554, 11.887], [6.817, 1.504, 10.441], [5.408, 10.31, 11.93], [8.014, 2.541, 6.674], [8.266, 6.064, 8.342], [7.987, 7.235, 11.774], [0.682, 6.831, 7.217], [0.907, 7.991, 6.139], [9.069, 9.472, 14.351], [5.392, 8.809, 11.388], [1.533, 2.036, 8.036], [9.311, 0.305, 13.356], [8.243, 2.182, 8.246], [1.885, 4.592, 10.17], [2.145, 10.183, 7.057], [6.48, 2.259, 6.266], [0.307, 0.702, 10.836], [10.131, 0.107, 7.487], [10.202, 5.732, 6.561], [5.833, 2.125, 12.873], [7.892, 6.78, 5.848], [8.597, 5.654, 6.792], [3.987, 2.076, 7.076], [8.492, 9.428, 5.61], [1.558, 6.8, 12.018], [0.071, 6.11, 11.882], [3.218, 6.759, 9.755], [8.55, 3.41, 10.75], [5.31, 1.259, 6.707], [0.48, 10.253, 5.051], [3.262, 2.284, 9.896], [3.064, 2.584, 8.274], [1.152, 10.471, 9.628], [10.452, 10.296, 12.177], [2.675, 5.5, 8.908], [3.146, 6.828, 11.379], [8.554, 4.297, 12.109], [2.356, 9.715, 14.178], [5.498, 3.012, 18.214], [1.98, 9.325, 22.164], [9.016, 0.104, 18.391], [7.18, 9.58, 18.464], [8.89, 5.476, 18.351], [8.978, 9.325, 22.162], [3.745, 9.483, 18.7], [1.895, 6.916, 19.777], [3.73, 8.999, 23.977], [2.097, 0.418, 18.381], [3.65, 5.502, 20.138], [0.292, 0.24, 20.256], [1.975, 1.352, 21.962], [0.136, 4.18, 18.51], [0.218, 5.477, 20.322], [5.678, 5.554, 18.326], [5.479, 4.073, 22.162], [7.231, 2.751, 20.148], [8.98, 4.077, 22.166], [5.523, 6.906, 19.807], [3.769, 9.554, 16.52], [3.728, 1.306, 23.917], [0.228, 6.558, 23.927], [3.73, 10.438, 22.446], [1.423, 5.813, 18.158], [7.229, 6.557, 23.922], [1.98, 4.077, 22.161], [8.559, 8.371, 17.174], [7.218, 0.199, 20.264], [2.06, 8.376, 18.37], [5.486, 1.651, 19.906], [0.231, 3.747, 23.976], [5.434, 8.275, 18.219], [5.478, 7.852, 23.552], [0.228, 10.44, 22.447], [7.258, 4.161, 18.701], [7.227, 3.747, 23.978], [0.201, 2.749, 20.024], [0.228, 9.0, 23.976], [8.976, 1.353, 21.966], [3.761, 0.238, 20.343], [3.874, 4.25, 18.557], [5.457, 0.325, 18.38], [3.489, 5.399, 16.879], [9.004, 1.565, 19.826], [8.987, 6.744, 19.881], [8.978, 7.853, 23.553], [8.98, 6.604, 21.968], [3.73, 6.557, 23.924], [5.478, 2.601, 23.552], [5.476, 1.352, 21.966], [0.228, 1.307, 23.919], [2.023, 1.764, 19.879], [7.227, 8.998, 23.977], [9.518, 7.275, 12.526], [5.476, 6.6, 21.969], [3.764, 7.974, 20.113], [8.979, 2.602, 23.552], [1.978, 7.854, 23.556], [8.9, 2.958, 18.262], [7.22, 5.442, 20.351], [0.229, 5.192, 22.453], [5.48, 9.323, 22.16], [3.73, 5.19, 22.451], [7.229, 1.306, 23.923], [0.423, 9.673, 18.399], [7.229, 5.189, 22.451], [1.977, 6.604, 21.972], [1.979, 2.602, 23.548], [7.23, 10.44, 22.449], [3.728, 3.748, 23.976], [2.778, 3.428, 12.468], [3.904, 6.532, 14.207], [6.918, 7.675, 15.155], [6.878, 10.074, 16.319], [10.116, 4.712, 12.613], [3.816, 2.78, 20.144], [2.366, 10.299, 15.721], [10.491, 8.04, 19.644], [7.883, 0.47, 12.605], [5.111, 1.217, 16.291], [1.767, 5.412, 16.241], [2.454, 4.546, 14.712], [2.74, 1.448, 15.601], [2.074, 3.274, 18.42], [3.798, 5.013, 13.604], [7.903, 8.883, 15.675], [1.249, 2.716, 14.145], [4.84, 7.238, 16.181], [6.553, 2.533, 15.446], [0.607, 8.394, 14.073], [0.508, 4.24, 16.416], [7.371, 7.99, 19.786]]}, "structure_after_r2SCAN": {"cell_angstrom": [10.5, 10.5, 29.0], "elements": "Si O O O O Si Si O O O Si O Si O O Si Si O Si Si O O O O O O O Si O O Si O O O O O O O Si O Si Si O O Si O Si O O O O Si O O O O Si O O O Si O O Si O O Si O O Si Si Si O O O O Hf O O Hf Hf O O O O O Hf O O O O O Hf O O O Hf O O O O O O Hf O O Hf Hf Hf O O O O O Hf O O Hf Hf Hf O O Hf O O Hf O O O O Hf Hf O O Hf O Hf O Hf Hf O Hf Hf O O O O O O O V O O Ca V O O O V V Ca Ca O Ca O O", "tags": "1111101001001000110101010100110100111100100110101001001000011110010110111121112112111211121211222122111121221212211111122222212121221122221222221111111111111111111111", "positions_angstrom": [[6.836, 3.259, 14.165], [6.697, 8.072, 12.139], [4.005, 8.258, 11.724], [1.119, 9.77, 15.964], [1.426, 6.822, 15.312], [1.683, 9.349, 5.745], [9.232, 6.786, 9.391], [3.358, 4.165, 8.341], [4.925, 0.256, 5.503], [8.383, 7.814, 10.276], [9.61, 0.079, 5.93], [5.833, 0.377, 7.97], [2.451, 3.129, 10.919], [0.012, 7.313, 8.622], [5.95, 8.423, 5.174], [5.747, 9.278, 8.24], [8.313, 2.166, 9.898], [10.072, 5.852, 10.412], [7.364, 8.308, 6.018], [6.727, 0.969, 12.207], [2.105, 6.207, 7.589], [8.076, 3.528, 13.17], [8.967, 1.576, 5.752], [10.08, 1.551, 13.991], [4.511, 8.769, 7.294], [5.629, 8.902, 9.787], [7.072, 8.589, 7.601], [4.584, 9.181, 5.7], [9.463, 1.089, 10.2], [1.131, 2.155, 11.226], [1.116, 0.447, 8.05], [5.577, 4.271, 13.85], [8.209, 4.13, 6.442], [3.106, 8.949, 5.022], [7.78, 5.699, 11.844], [4.069, 5.601, 11.715], [6.978, 1.744, 10.775], [5.543, 10.393, 11.967], [8.014, 2.541, 6.674], [8.266, 6.064, 8.342], [8.069, 7.293, 11.799], [0.682, 6.831, 7.217], [0.907, 7.991, 6.139], [9.478, 9.401, 14.27], [5.474, 8.891, 11.404], [1.533, 2.036, 8.036], [9.568, 0.253, 13.302], [8.243, 2.182, 8.246], [1.953, 4.586, 10.191], [2.145, 10.183, 7.057], [6.48, 2.259, 6.266], [0.418, 0.753, 10.809], [10.131, 0.107, 7.487], [10.202, 5.732, 6.561], [6.277, 1.766, 13.596], [7.892, 6.78, 5.848], [8.597, 5.654, 6.792], [3.987, 2.076, 7.076], [8.492, 9.428, 5.61], [1.668, 6.88, 11.969], [0.168, 6.204, 11.866], [3.219, 6.809, 9.688], [8.749, 3.58, 10.577], [5.31, 1.259, 6.707], [0.48, 10.253, 5.051], [3.342, 2.234, 9.843], [3.064, 2.584, 8.274], [1.21, 10.476, 9.608], [10.675, 10.289, 12.11], [2.675, 5.5, 8.908], [3.234, 6.902, 11.306], [8.734, 4.373, 11.995], [2.683, 10.038, 13.883], [5.636, 2.808, 17.812], [2.259, 9.181, 21.734], [9.282, -0.028, 17.989], [7.474, 9.421, 18.148], [9.157, 5.307, 17.878], [9.258, 9.181, 21.732], [4.054, 9.343, 18.259], [2.176, 6.826, 19.396], [4.009, 8.855, 23.547], [2.382, 0.279, 17.953], [3.962, 5.357, 19.723], [0.586, 0.086, 19.82], [2.255, 1.208, 21.532], [0.401, 4.025, 18.136], [0.467, 5.322, 19.894], [5.944, 5.393, 17.818], [5.758, 3.929, 21.733], [7.494, 2.598, 19.579], [9.259, 3.933, 21.736], [5.809, 6.709, 19.382], [4.12, 9.675, 16.151], [4.008, 1.162, 23.487], [0.507, 6.414, 23.497], [4.01, 10.294, 22.016], [1.731, 5.681, 17.801], [7.508, 6.413, 23.492], [2.259, 3.932, 21.731], [8.945, 8.173, 16.966], [7.502, 0.06, 19.882], [2.352, 8.248, 17.95], [5.729, 1.516, 19.497], [0.511, 3.603, 23.546], [5.74, 8.099, 17.795], [5.758, 7.708, 23.123], [0.507, 10.296, 22.017], [7.526, 3.932, 18.041], [7.507, 3.603, 23.548], [0.463, 2.605, 19.65], [0.507, 8.856, 23.546], [9.256, 1.209, 21.536], [4.049, 0.084, 19.905], [4.087, 4.076, 18.16], [5.799, 0.174, 17.984], [3.727, 5.184, 16.449], [9.277, 1.433, 19.401], [9.237, 6.557, 19.432], [9.258, 7.709, 23.123], [9.259, 6.46, 21.538], [4.01, 6.412, 23.495], [5.758, 2.457, 23.122], [5.756, 1.208, 21.536], [0.508, 1.162, 23.489], [2.279, 1.602, 19.465], [7.506, 8.854, 23.547], [9.622, 7.358, 12.484], [5.756, 6.456, 21.539], [4.06, 7.824, 19.682], [9.258, 2.457, 23.122], [2.257, 7.71, 23.126], [9.247, 2.783, 17.804], [7.482, 5.247, 19.854], [0.509, 5.048, 22.023], [5.759, 9.179, 21.73], [4.009, 5.046, 22.021], [7.509, 1.162, 23.493], [0.69, 9.516, 17.988], [7.509, 5.045, 22.021], [2.257, 6.46, 21.542], [2.258, 2.458, 23.118], [7.51, 10.296, 22.019], [4.008, 3.604, 23.546], [3.123, 3.316, 12.343], [4.252, 6.524, 14.025], [7.456, 7.382, 14.84], [7.23, 9.851, 15.964], [10.261, 4.787, 12.579], [4.046, 2.64, 19.768], [2.716, 10.477, 15.484], [10.776, 7.871, 19.241], [8.113, 0.226, 12.578], [5.626, 1.24, 15.951], [1.974, 5.407, 15.945], [2.573, 4.69, 14.282], [3.085, 1.636, 15.449], [2.302, 3.113, 18.021], [4.048, 5.018, 13.406], [8.318, 8.655, 15.443], [1.472, 2.71, 14.014], [5.491, 6.682, 15.932], [7.096, 3.18, 15.738], [1.082, 8.528, 13.894], [0.77, 4.169, 16.02], [7.632, 7.829, 19.435]]}, "run_times": ["melt and quench of 2 cells with the learned potential PET-MAD, 64 runs (166 atoms): 2,355 to 5,177 s each on 4 vCPUs (AMD EPYC, Intel Xeon).", "r²SCAN relaxation, 128 runs (166 atoms): 123 to 894 s each on 16 vCPUs (AMD EPYC, Intel Xeon).", "HSE06 single point, 4 runs (166 atoms): 862 to 1,132 s each on 16 vCPUs (Intel Xeon)."]}